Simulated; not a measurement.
{"defect": "a vacancy of O", "passivant": "2 Al in place of 2 Hf beside it", "place": "0.2 Å into the amorphous HfO₂ from interface 1, amorphous InGaZn₄O₇ under amorphous HfO₂", "stack": "amorphous HfO₂ on amorphous InGaZn₄O₇", "series": ["the passivants of one O vacancy (at O236, a vacancy of O) in a stack of amorphous HfO₂ on amorphous InGaZn₄O₇, by the passivant"], "model": "The clean cell has 263 atoms and is 11.0 × 11.0 Å in the plane. It repeats 14 Å of amorphous InGaZn₄O₇ and 12 Å of amorphous HfO₂, with no vacuum. The periodic stack has 14 Å of amorphous InGaZn₄O₇ and 12 Å of amorphous HfO₂, with two abrupt interfaces and no hydrogen. Both glasses were melted and quenched together, with walls to keep their cations from mixing, on the learned potential NEP89, and then annealed on the learned potential PET-MAD, while a restraint kept the layers from polarising along the normal. This one was chosen from 10 that r²SCAN relaxed, by their energies, gaps, built-in fields and odd coordinations. r²SCAN aged it by keeping whichever of 560 local disturbances lowered it, and relaxed its atoms and its period at a fixed area. It is one model of many possible local structures.", "method": "Plane-wave PAW DFT in our DFT code, with waves that fade out about a cutoff of 510 eV and end at 561, the one k-point (¼, ¼, ¼) and 0.01 eV of Gaussian smearing. The meta-GGA r²SCAN and the screened hybrid HSE06 each relaxed all the atoms, at a fixed lattice. The learned potential PET-MAD, which knows no charge, relaxed 40 starts of the bare defect and 66 with the passivant, and proposed their forms. Rough neutral single points, and then the relaxed states' orbitals, suggested which charges could be stable with the Fermi level between about 0.0 and 4.1 eV on HSE06's scale below. No charge past ±4 was tried, nor past ±2 in a cell that differs from the clean one only by an O atom or an added H. r²SCAN relaxed the likeliest forms, and any that were built by rule, with the charge +2, +1 or 0 when bare and 0 or −2 with the passivant. In each charge that the bare defect or the passivated one held, it also relaxed any new form among the lowest two that another learned potential found from those forms and 32 or more distortions. For the bare and the passivated defect that search had two rounds, whose starts and forms are counted together, repeats included. The second had more and other distortions, and handed up to twice as many forms to r²SCAN. HSE06 relaxed the lowest of them, and further starts. Each charge's lowest state was then solved again with a free spin and a search for lower electronic states. A charge counts only if it stays at the defect, and its periodic images are removed by this study's own solution of Komsa and Pasquarello's model for layered dielectrics. The single points are only of the charges that HSE06 holds. So small a cell can't show a shallow level. A layer's band edges are calculated apart, in the same functional on a k-mesh, and lined up by the potential at its inner atoms. They are the bulk material's, and lack a thin layer's confinement, though a monolayer's are those of the lone sheet. A crystal's have r²SCAN's shift from spin–orbit coupling, which nothing else has, and a glass's lie in the tails of its bands. No energy has vibrations or temperature.", "known_errors": "Against 10 measured activation energies of H₂'s reaction with dangling bonds and of the H's loss, with zero-point terms, HSE06 was 0.35 eV off on average (16% of their size). That missed our marks, but beat predicting no change between like cases. The others' mean misses were: HISS 0.36 eV (17%), r²SCAN 0.39 eV (18%). At the Si and Ge of a channel, its barriers counted from H₂ in the gas were on average 0.33 eV too low (21%), and its energies to free an H atom 0.48 eV too high (18%). Some of the measured barriers count from H₂ dissolved in the oxide, which could move that first error by 0.1 eV (6%) either way. Those are all in Si, SiGe, SiC or SiO₂, and no other material's, passivant's or step's energy was checked. r²SCAN's anharmonic X–H stretches were on average 2.6% from 12 measured ones, some of them on free surfaces. That failed our check, as it did no better between like cases than predicting no change. Against 10 measured levels of dangling bonds at Si and SiC under SiO₂, HSE06 was 0.58 eV off on average (28% of the gap). That failed our check, as it did no better between like cases than predicting no change. On Si its +1/0 levels were on average 0.31 eV too low (28%), and its 0/−1 levels 0.13 eV too high (12%). On SiC those of a C adatom over a second-layer C, which may not be the measured centre, were 2.01 eV too high (62%). Against 46 measured levels of main-group defects in bulk crystals, placed in the middle of such stacks' channels, HSE06 gave a value for 43, and was 0.13 eV off on average (7% of the gap). That missed our marks, but beat predicting no change between like cases. Against 24 measured levels of transition metals placed likewise, HSE06 was 0.18 eV off on average (13% of the gap). That passed our check. Against 9 measured levels in insulators, which are less surely assigned, HSE06 gave a value for 7, and was 0.54 eV off on average (8% of the insulator's calculated gap), mostly too low. That missed our marks, but beat predicting no change between like cases. Against 36 measured valence offsets at insulators, HSE06 was 0.73 eV off on average (36% of their size), mostly too low. That missed our marks, but beat predicting no change between like cases. HSE06's isotropic hyperfine couplings were a median of 22% from 9 measured ones. That missed our marks, but beat predicting no change between like cases. A 4×4 k-mesh moved r²SCAN's formation energies of seven defects by up to 0.03 eV (about 1%) in a stack on Si that is 12 Å wide, and a Si vacancy's by 0.18 eV (about 5%) in one of 11 Å. The search for forms had one round unless the method says two, and it can miss a lower one, above all in a glass. After one round, a harder search put some charge over 0.1 eV lower in r²SCAN in 18 of 70 random defects, by 0.55 eV on average (19% of those formation energies) and up to 1.3. After two, a third round did so in 8 of 50 others, by 0.47 eV on average (23% of those formation energies) and up to 1.0. A state with fewer than two unpaired electrons had our DFT code's light search for lower electronic states, and its standard one lowered none of 180 such states. In 139 defects, VASP's r²SCAN levels on the same structures differed by 0.02 eV on average (0.8% of the first layer's HSE06 gap). In 73 cases drawn at random, a wider search from another seed found a passivated form over 0.1 eV lower in r²SCAN for 21, by up to 3.44 eV (74% of its binding energy). In 69 cases, VASP's r²SCAN binding energy on the same structures differed by 0.03 eV on average (0.5%).", "notes": ["Where a charge has rebonded, that goes into its binding and reaction energies too.", "In HSE06 the valence band of amorphous HfO₂ reaches into the gap of amorphous InGaZn₄O₇, to 0.29 eV, so a level or a Fermi level under that lies in that band.", "Bare: In HSE06's charge +2 every held start rebonded, so that the defect left the site at which it was made, or spread into the glass. A level to a charge that stayed includes that rearrangement, which needn't be undone when the carrier returns.", "Bare: In HSE06's charge +1 the stack has rebonded well beyond the defect, and an atom over 5 Å away has moved by over 1 Å. Its energy and levels include that rearrangement.", "Bare: No vacancy was annealed. An ionic glass can close up around an ionised one, so charge +2 may reach lower forms, which would raise its levels. In two bulk cells of amorphous IGZO, anneals gained 0.5 to 0.9 eV, though much of that may have been the glass's own ageing.", "Bare: The defect may have further levels in its own layer's wider gap, since a charge whose orbital lies in the bands of amorphous InGaZn₄O₇ can't be kept on it here.", "Bare: At a level outside the gap of amorphous InGaZn₄O₇, one of the two charges would in time give its carrier to those bands. It stays at the defect here, since this thin cell's gap is wider or its own atoms hold it.", "With the passivant: In HSE06 these atoms have left their sites in the clean stack, by up to 2.1 Å: in charge 0, Al264. The energies and levels of such a charge include that rearrangement.", "With the passivant: Other charges were tried only in r²SCAN, which gave none that HSE06 took up. This cell can't show a shallow level.", "With the passivant: The defect may have further levels in its own layer's wider gap, since a charge whose orbital lies in the bands of amorphous InGaZn₄O₇ can't be kept on it here.", "Bare: In HSE06's charge +1 the atoms that have moved or rebonded reach nearly or right across the cell, so that form may need its own periodic images."], "conventions": "Edges, levels and orbitals count from each functional's own valence edge of amorphous InGaZn₄O₇, where that layer comes nearest to the bare defect. A built-in field makes that edge vary with depth, which moves any energy that changes the charge. A binding energy is what it takes to remove the passivant, and a reaction energy is negative where passivation gives energy off. A solid element has its r²SCAN structure, a dense k-mesh, and no spin unless it's Cr, Mn, Fe, Co or Ni. A hybrid's energy for a metal is a doubtful zero, as the program often warned there of an unstable state, and its search lowered Co and Ni by 0.1 to 0.3 eV an atom. An energy at an edge or at mid-gap has the Fermi level there in amorphous InGaZn₄O₇, and each defect in its lowest held charge. Atoms keep their numbers in the clean stack, added ones follow those, and z runs across the layers. Each near atom is at its periodic image nearest the defect, so a bond may cross the cell's edge. An IAO charge is an atom's charge in our DFT code's intrinsic atomic orbitals.", "band_edges_eV": {"HSE06": {"amorphous InGaZn₄O₇": {"valence": 0.0, "conduction": 2.47}, "amorphous HfO₂": {"valence": 0.29, "conduction": 5.84}}, "HISS": {"amorphous InGaZn₄O₇": {"valence": 0.0, "conduction": 3.4}, "amorphous HfO₂": {"valence": 0.33, "conduction": 6.69}}, "TASK": {"amorphous InGaZn₄O₇": {"valence": 0.0, "conduction": 2.25}, "amorphous HfO₂": {"valence": 0.11, "conduction": 5.42}}, "r²SCAN": {"amorphous InGaZn₄O₇": {"valence": 0.0, "conduction": 1.32}, "amorphous HfO₂": {"valence": 0.15, "conduction": 4.59}}}, "reaction_energy_at_mid-gap_eV": {"exchanging atoms with fcc Al and hcp Hf": {"HSE06": 8.37, "HISS": 8.61, "r²SCAN": 7.88}}, "effect on the gap of amorphous InGaZn₄O₇": {"bare, it has the charge +2 across the gap, as a fixed charge or an ionised donor; with the passivant, it is neutral across the gap": ["HSE06", "HISS", "r²SCAN"]}, "lowest_held_charges_as_the_Fermi_level_rises_through_that_gap": {"bare": {"HSE06": ["+2"], "HISS": ["+2"], "TASK": ["+2"], "r²SCAN": ["+2"]}, "passivated": {"HSE06": ["0"], "HISS": ["0"], "r²SCAN": ["0"]}}, "charge_transition_levels_eV": {"bare": {"+2/+1, which are never the lowest together in HSE06": {"HSE06": 5.34, "HISS": 6.03, "TASK": 5.09}, "+2/0": {"HSE06": 4.56, "HISS": 5.21, "TASK": 4.06, "r²SCAN": 3.62}, "+1/0, which are never the lowest together in HSE06": {"HSE06": 3.78, "HISS": 4.39, "TASK": 3.02}}, "passivated": "No deep level was found."}, "agreement_of_the_functionals": {"all_give_the_reaction_with_the_elements_one_sign": true, "all_give_one_effect_on_the_gap": true}, "bare_at_mid-gap_in_HSE06": [{"charge": "+2", "net_spin_moment_mu_B": 0, "atoms": [{"atom": "Hf175", "bonds_angstrom": {"O210": 1.941, "O131": 1.967, "O243": 2.001, "O195": 2.071, "O220": 2.136}, "iao_charge": 1.46, "iao_charge_in_the_clean_stack": 1.47}, {"atom": "Hf145", "bonds_angstrom": {"O71": 2.026, "O238": 2.04, "O131": 2.06, "O78": 2.067, "O225": 2.148, "O201": 2.363}, "iao_charge": 1.54, "iao_charge_in_the_clean_stack": 1.54}, {"atom": "Zn24", "bonds_angstrom": {"O84": 1.987, "O129": 2.061, "O131": 2.15, "O68": 2.224, "O78": 2.236}, "iao_charge": 1.5, "iao_charge_in_the_clean_stack": 1.5}, {"atom": "Ga6", "bonds_angstrom": {"O142": 1.841, "O104": 1.856, "O201": 1.875, "O254": 1.895}, "bond_angles_degrees": [103.0, 103.2, 103.4, 103.8, 112.4, 128.2], "iao_charge": 0.99, "iao_charge_in_the_clean_stack": 0.95}, {"atom": "O131", "bonds_angstrom": {"Hf175": 1.967, "Hf145": 2.06, "Zn24": 2.15}, "bond_angles_degrees": [99.4, 113.0, 147.5], "iao_charge": -0.87, "iao_charge_in_the_clean_stack": -0.83}, {"atom": "Ga9", "bonds_angstrom": {"O92": 1.843, "O122": 1.857, "O83": 1.859, "O91": 1.873}, "bond_angles_degrees": [100.1, 101.4, 102.4, 109.9, 112.3, 126.3], "iao_charge": 0.98, "iao_charge_in_the_clean_stack": 0.96}, {"atom": "O241", "bonds_angstrom": {"Zn32": 2.022, "Hf167": 2.099, "Hf169": 2.104}, "bond_angles_degrees": [95.4, 124.3, 131.3], "iao_charge": -0.93, "iao_charge_in_the_clean_stack": -0.92}, {"atom": "Zn37", "bonds_angstrom": {"O127": 1.996, "O137": 2.028, "O117": 2.032, "O220": 2.076}, "bond_angles_degrees": [98.5, 101.2, 102.2, 106.6, 118.5, 126.3], "iao_charge": 1.5, "iao_charge_in_the_clean_stack": 1.5}], "distances_across_the_defect_angstrom": {"Hf145–Zn24": 3.21, "Hf175–Zn24": 3.44, "Hf175–Hf145": 3.87}, "new_bonds_angstrom": {"Ga6–O254": 1.9, "Zn24–O131": 2.15, "Zn50–O217": 2.1, "O77–Hf182": 2.66, "O82–Hf176": 2.24, "O131–Hf145": 2.06, "O131–Hf175": 1.97, "O136–Hf164": 2.71, "Hf162–O185": 2.14}, "broken_bonds_angstrom": {"Ga6–O131": 3.55, "Ga9–O241": 2.62, "Zn37–O210": 2.64, "O131–Hf162": 5.68, "O131–Hf168": 3.99, "Hf154–O254": 3.45, "Hf169–O217": 3.1, "Hf176–O185": 3.92}, "largest_move_of_a_host_atom_angstrom": {"within 5 Å": 3.22, "beyond": 1.24}, "included_correction_for_periodic_images_eV": -0.01}], "passivated_in_HSE06": [{"charge": "0", "net_spin_moment_mu_B": 0, "atoms": [{"atom": "Al264", "bonds_angstrom": {"O210": 1.764, "O195": 1.777, "O243": 1.858, "O81": 1.91, "O213": 2.01}, "iao_charge": 1.16}, {"atom": "Al265", "bonds_angstrom": {"O225": 1.775, "O71": 1.784, "O78": 1.797, "O238": 1.806}, "bond_angles_degrees": [84.4, 96.3, 105.0, 107.6, 115.5, 141.1], "iao_charge": 1.21}, {"atom": "Zn24", "bonds_angstrom": {"O129": 1.974, "O84": 2.006, "O68": 2.045, "O230": 2.092}, "bond_angles_degrees": [84.9, 89.3, 90.3, 100.7, 107.7, 161.8], "iao_charge": 1.5, "iao_charge_in_the_clean_stack": 1.5}, {"atom": "In14", "bonds_angstrom": {"O137": 2.146, "O143": 2.151, "O92": 2.17, "O97": 2.259, "O220": 2.293, "O132": 2.332}, "iao_charge": 1.06, "iao_charge_in_the_clean_stack": 1.04}, {"atom": "O190", "bonds_angstrom": {"Zn32": 1.859, "Zn53": 1.992, "Hf174": 2.121}, "bond_angles_degrees": [94.7, 100.2, 126.0], "iao_charge": -1.14, "iao_charge_in_the_clean_stack": -1.03}, {"atom": "Zn28", "bonds_angstrom": {"O137": 1.9, "O129": 1.966, "O122": 2.061, "O92": 2.098}, "bond_angles_degrees": [81.1, 87.5, 92.1, 110.3, 129.6, 157.2], "iao_charge": 1.5, "iao_charge_in_the_clean_stack": 1.5}, {"atom": "O230", "bonds_angstrom": {"Ga7": 1.835, "Zn24": 2.092, "In21": 2.109}, "bond_angles_degrees": [88.7, 104.0, 145.9], "iao_charge": -1.0, "iao_charge_in_the_clean_stack": -0.98}, {"atom": "Zn29", "bonds_angstrom": {"O191": 1.932, "O68": 2.002, "O116": 2.03, "O122": 2.069}, "bond_angles_degrees": [80.4, 101.2, 103.1, 112.8, 124.0, 125.5], "iao_charge": 1.5, "iao_charge_in_the_clean_stack": 1.49}], "new_bonds_angstrom": {"In14–O220": 2.29, "In21–O137": 2.12, "Zn24–O230": 2.09, "Zn28–O92": 2.1, "Zn29–O122": 2.07, "Zn53–O190": 1.99, "O71–Al265": 1.78, "O78–Al265": 1.8, "O81–Al264": 1.91, "O195–Al264": 1.78, "O210–Al264": 1.76, "O213–Al264": 2.01, "O225–Al265": 1.77, "O238–Al265": 1.81, "O243–Al264": 1.86}, "broken_bonds_angstrom": {"In14–O190": 2.77, "Zn28–O230": 2.49, "Zn29–O243": 2.62, "Zn32–O81": 3.17, "Zn36–O190": 2.73, "Zn37–O137": 2.69, "Zn53–O92": 2.91, "Hf150–O196": 2.94}, "largest_move_of_a_host_atom_angstrom": {"within 5 Å": 0.87, "beyond": 0.93}, "included_correction_for_periodic_images_eV": -0.01, "near_atoms_angstrom": {"O195": [2.09, -0.59, 1.56], "Al265": [-2.19, 1.75, 0.16], "O238": [-2.71, 0.13, 0.76], "O131": [-1.79, -2.37, -0.27], "O71": [-1.41, 2.28, 1.67], "O210": [1.12, -3.03, 0.05], "Zn24": [0.46, 1.67, -2.76], "O243": [2.94, -1.2, -0.86], "Al264": [2.47, -2.1, 0.7], "O78": [-1.61, 2.57, -1.34], "O191": [2.88, 1.82, -0.17], "Hf158": [0.76, -1.46, 3.1], "O201": [-3.06, 0.16, -1.99], "O129": [1.16, 3.21, -1.75], "O84": [-0.78, 0.44, -3.74], "O68": [2.05, 0.5, -3.3], "Zn29": [3.35, 1.16, -1.92], "O220": [1.13, -2.65, -3.07], "O213": [1.84, -3.03, 2.36], "O225": [-3.91, 2.15, 0.26], "Hf182": [1.07, -4.65, 1.31], "Hf170": [-4.48, 0.87, 1.94], "Zn46": [-4.66, 1.1, -1.35], "O81": [4.28, -2.68, 0.91], "Hf174": [4.92, -1.61, -0.78], "O230": [0.28, 2.89, -4.45], "O256": [-2.8, 4.58, 0.65], "O116": [4.96, -0.02, -2.29], "Ga7": [-1.03, 1.76, -5.07], "O122": [3.54, 2.67, -3.32], "Zn28": [2.08, 4.12, -3.24], "O190": [4.29, -3.28, -1.93], "O97": [3.72, -1.98, -4.34], "Zn32": [3.68, -4.9, -1.26], "In14": [2.69, -3.98, -4.09], "O137": [1.08, -5.36, -3.8], "Zn53": [-4.94, -4.0, -2.5], "O143": [1.69, -3.27, -5.86], "In21": [-0.28, 4.78, -5.19], "O92": [3.77, 5.36, -3.21], "O132": [3.87, -4.74, -5.95]}}], "higher_forms_with_the_passivant": {"charge 0": {"HSE06": [{"eV_higher": 0.08, "net_spin_moment_mu_B": 0, "new_bonds_angstrom": {"Zn24–O220": 2.29, "Zn29–O122": 2.06, "Zn46–O245": 2.22, "Zn64–O97": 2.03, "O71–Al265": 1.79, "O78–Al265": 1.79, "O80–Hf167": 2.35, "O131–Al264": 1.84, "Hf150–O243": 2.01, "Hf171–O227": 2.3, "Hf172–O250": 2.37, "O195–Al264": 1.79, "O210–Al264": 1.74, "O220–Al264": 1.76, "O225–Al265": 1.8, "O238–Al265": 1.74}, "broken_bonds_angstrom": {"Zn29–O243": 2.85, "Zn32–O190": 2.47, "Zn36–O97": 3.4, "Zn37–O220": 3.63, "Zn54–O206": 2.56, "O70–Hf153": 3.13, "O75–Hf165": 3.23, "O80–Hf176": 3.31, "O119–Hf171": 3.11, "Hf150–O234": 3.62, "Hf150–O245": 3.59, "Hf160–O227": 3.27, "Hf170–O238": 3.42, "Hf172–O251": 3.13}}], "r²SCAN": [{"eV_higher": 0.16, "net_spin_moment_mu_B": 0, "new_bonds_angstrom": {"Zn24–O220": 2.27, "Zn46–O245": 2.27, "Zn64–O97": 2.04, "O71–Al265": 1.8, "O78–Al265": 1.79, "O80–Hf167": 2.34, "O131–Al264": 1.84, "Hf150–O243": 2.01, "Hf171–O227": 2.32, "Hf172–O250": 2.4, "O195–Al264": 1.79, "O210–Al264": 1.74, "O220–Al264": 1.77, "O225–Al265": 1.81, "O238–Al265": 1.74}, "broken_bonds_angstrom": {"Ga3–O67": 2.82, "Zn29–O243": 2.85, "Zn32–O190": 2.46, "Zn36–O97": 3.4, "Zn37–O220": 3.64, "Zn54–O206": 2.57, "O70–Hf153": 3.12, "O75–Hf165": 3.21, "O80–Hf176": 3.27, "O119–Hf171": 3.11, "Hf150–O234": 3.6, "Hf150–O245": 3.61, "Hf160–O227": 3.26, "Hf170–O238": 3.42, "Hf172–O251": 3.12}}, {"eV_higher": 0.63, "net_spin_moment_mu_B": 0, "new_bonds_angstrom": {"Zn24–O230": 2.16, "O71–Al265": 1.78, "O78–Al265": 1.82, "O195–Al264": 1.81, "O210–Al264": 1.71, "O220–Al264": 1.88, "O225–Al265": 1.79, "O238–Al265": 1.81, "O243–Al264": 1.76}}, {"eV_higher": 0.83, "net_spin_moment_mu_B": 0, "new_bonds_angstrom": {"Ga6–O238": 2.27, "Zn24–O230": 2.17, "Zn59–O122": 2.26, "O71–Al265": 1.77, "O78–Al265": 1.77, "O195–Al264": 1.81, "O210–Al264": 1.72, "O220–Al264": 1.87, "O225–Al265": 1.77, "O243–Al264": 1.75, "O256–Al265": 1.82}, "broken_bonds_angstrom": {"Hf149–O262": 2.93, "Hf168–O218": 3.11, "Hf172–O251": 2.91}}, {"eV_higher": 1.17, "net_spin_moment_mu_B": 0, "new_bonds_angstrom": {"Zn24–O230": 2.2, "O71–Al265": 1.78, "O78–Al265": 1.82, "O190–Al264": 1.86, "O210–Al264": 1.7, "O220–Al264": 1.79, "O225–Al265": 1.79, "O238–Al265": 1.79, "O243–Al264": 1.74}, "broken_bonds_angstrom": {"Zn36–O190": 2.7, "Zn37–O220": 2.55, "Hf168–O218": 3.11}}]}}, "charges_tried_and_not_held_with_the_passivant": {"r²SCAN": {"−2": "an electron lay in the stack's own empty states, wholly or in part"}}, "run_times": ["r²SCAN relaxation in our DFT code, 24 runs (262 to 263 atoms): 108 to 877 s each on 16 vCPUs (AMD EPYC, Intel Xeon).", "search of the defect's forms with the learned potential PET-MAD, 4 runs (262 atoms): 335 to 484 s each on 16 vCPUs (AMD EPYC).", "r²SCAN single point with a search for lower states in our DFT code, 4 runs (262 to 263 atoms): 164 to 434 s each on 32 vCPUs (AMD EPYC).", "r²SCAN rough single points on the proposed forms in our DFT code, 5 runs (262 atoms): 111 to 332 s each on 16 vCPUs (AMD EPYC, Intel Xeon).", "relaxations with a learned potential, and not DFT, 6 runs (262 atoms): 9 to 25 s each on one shared H100.", "HSE06 relaxation in our DFT code, 4 runs (262 to 263 atoms): 25 to 66 s each on one H200.", "HSE06 single point with a search for lower states in our DFT code (263 atoms): 1,211 s on 32 vCPUs (AMD EPYC).", "HSE06 relaxation in our DFT code, 2 runs (262 atoms): 465 to 521 s each on 32 vCPUs (AMD EPYC).", "HSE06 single point with a search for lower states in our DFT code (262 atoms): 65 s on one H100.", "HSE06 single point with a search for lower states in our DFT code, 3 runs (262 atoms): 58 to 68 s each on one H200.", "HISS single point with a search for lower states in our DFT code, 3 runs (262 atoms): 82 to 116 s each on one H200.", "HISS single point with a search for lower states in our DFT code (263 atoms): 1,617 s on 32 vCPUs (AMD EPYC).", "HISS single point with a search for lower states in our DFT code (262 atoms): 79 s on one H100.", "TASK single point with a search for lower states in our DFT code, 4 runs (262 to 263 atoms): 174 to 604 s each on 32 vCPUs (AMD EPYC, Intel Xeon)."]}